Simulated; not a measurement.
{"formula": "C11H12O5S", "space_group": "P-1", "property": "spin–orbit splittings at the band edges", "method": {"name": "r²SCAN with spin–orbit coupling", "program": "dft", "known_error": "In our tests on 11 semiconductors with no atom heavier than tellurium, r²SCAN's split-off energies were typically 5% under the measured ones (in Carrier and Wei, arXiv:cond-mat/0403409), while its gaps are usually too narrow, and its spin splittings have had only one test against measurement (Sakano et al., arXiv:1205.3005)."}, "notes": ["The bands, and so the gap, were made self-consistent with spin–orbit coupling, with no atom moved.", "The crystal has an inversion, which with time reversal keeps every level twofold, so no band's spins are split.", "Coordinates of k are in the reciprocal axes of the conventional cell.", "The remaining notes are on the crystal's structure and ground state.", "In a crystal of molecules, the gap in r²SCAN+rVV10 was typically 35 to 45% narrower than by G₀W₀ in our tests."], "structure": {"cell": {"a": 5.074, "b": 10.367, "c": 10.84, "alpha": 97.56, "beta": 102.26, "gamma": 101.93}, "sites": [["C", "2i", 0.0345, 0.2025, 0.4239], ["C", "2i", 0.0449, 0.7199, 0.6816], ["C", "2i", 0.1232, 0.5051, 0.8255], ["C", "2i", 0.1292, 0.0518, 0.869], ["C", "2i", 0.1579, 0.4059, 0.8972], ["C", "2i", 0.2078, 0.883, 0.5437], ["C", "2i", 0.2121, 0.6234, 0.6452], ["C", "2i", 0.2545, 0.5199, 0.7256], ["C", "2i", 0.3284, 0.323, 0.8697], ["C", "2i", 0.4255, 0.4356, 0.6993], ["C", "2i", 0.463, 0.3366, 0.7711], ["H", "2i", -0.0083, 0.5705, 0.8467], ["H", "2i", 0.0791, 0.9317, 0.1415], ["H", "2i", 0.0514, 0.3902, 0.9724], ["H", "2i", 0.144, 0.3325, 0.296], ["H", "2i", 0.1641, 0.2697, 0.5108], ["H", "2i", 0.1588, 0.1358, 0.3927], ["H", "2i", 0.154, 0.9699, 0.9208], ["H", "2i", 0.1691, 0.786, 0.7716], ["H", "2i", 0.1825, 0.0336, 0.7771], ["H", "2i", 0.3413, 0.9501, 0.4062], ["H", "2i", 0.4041, 0.7289, 0.2488], ["H", "2i", 0.4736, 0.5527, 0.3787], ["O", "2i", 0.1746, 0.8863, 0.4206], ["O", "2i", 0.2975, 0.2315, 0.0819], ["O", "2i", 0.3124, 0.6306, 0.5526], ["O", "2i", 0.3507, 0.8228, 0.0318], ["O", "2i", 0.4146, 0.9499, 0.6264], ["S", "2i", 0.372, 0.1964, 0.9625]], "relaxed_in": "r²SCAN+rVV10", "starting_structure": "a measured one from the Crystallography Open Database"}, "values": {"r²SCAN_gap_without_the_coupling_eV": 3.08, "r²SCAN_gap_with_the_coupling_eV": 3.08, "valence_top_at": "zone-boundary point k = (0, 0.5, 0)", "conduction_bottom_at": "zone-boundary point k = (0.5, 0, −0.5)", "valence_spin_splitting_meV": 0, "valence_spin_splitting_coefficient_α_eV_Å": 0, "conduction_spin_splitting_meV": 0, "conduction_spin_splitting_coefficient_α_eV_Å": 0}, "ground_state": {"method": "r²SCAN+rVV10", "program": "dft", "energy_above_hull_meV_per_atom": 195, "magnetic_order": "none"}, "notes_on_the_results": {"notes": ["Without the coupling, neither edge is a threefold level that lies clear of the other bands, so no split-off energy is given.", "The remaining notes are on the crystal's structure and ground state.", "Its volume ends 5% smaller than in the measured structure from which it began. The calculation leaves out thermal and zero-point expansion."]}, "run_times": {"this_property": ["r²SCAN single point, 2 runs (58 atoms): 5 s (20 k-points) and 16 s (84 k-points) on 16 vCPUs (Intel Xeon).", "r²SCAN single point with band energies, 2 runs (58 atoms, 20 k-points): 22 s (bands at 98 k-points) and 29 s (bands at 40 k-points) on 16 vCPUs (Intel Xeon).", "r²SCAN+SOC single point with band energies (58 atoms, 20 k-points, with a search for the band edges over many further k-points): 32 s on 16 vCPUs (Intel Xeon).", "Together these used 28 vCPU-minutes."]}}